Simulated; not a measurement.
{"formula": "ScNiBi", "space_group": "F-43m", "property": "point defect", "of": {"defect": "Bi vacancy"}, "method": {"name": "r²SCAN supercell at one k-point, searched from several starting structures in PBEsol, corrected for its size, and set against HSE06's band edges", "program": "VASP 6.6.1, with our DFT code for the band edges and the permittivity, and pydefect 0.10.1 for the correction", "known_error": "This sort of defect wasn't checked systematically, but donors' levels deeper than 0.1 eV were 0.4 eV from measured ones on average, and anion vacancies' 0.6 eV; formation energies were 0.5 eV off for Schottky and Frenkel pairs, nearly all in halides, and a like calculation of neutral oxygen vacancies was 0.8 eV off."}, "notes": ["Charges from +3 to −1 were calculated, in a supercell of 48 atoms whose images lie 10.8 Å apart. There, at one mean-value k-point, away from Γ, VASP relaxed eleven defect structures with PBEsol, and then, with r²SCAN, the best at each charge that the defect held. A relaxation stops, often at its first step in the second functional, once it is predicted to gain under 4 meV more in the first or 8 meV in the second, and that gain is counted. One that runs out of steps may have up to 50 meV left. The size correction (after Kumagai and Oba) uses a static permittivity of 24.", "Each charge's spin was chosen at a k-point that splits degenerate levels, and in PBEsol unless another came close there, so a higher one may be the true one.", "The remaining notes are on the crystal's structure and ground state.", "Without spin–orbit coupling, the gap in r²SCAN of a compound of Pb, Bi or Po can be far wider than the real one, as it is in PbTe and Bi₂Te₃."], "caution": "Some of these results are doubtful; see the notes after them.", "structure": {"cell": {"a": 6.21}, "sites": [["Sc", "4a", 0, 0, 0], ["Ni", "4c", 0.25, 0.25, 0.25], ["Bi", "4b", 0.5, 0.5, 0.5]], "relaxed_in": "r²SCAN", "starting_structure": "a calculated one from the Materials Project"}, "values": {"host_band_gap_eV": 0.26, "stable_charges": [0, -1], "transition_levels": [{"charges": "0/-1", "above_valence_band_eV": 0.1, "below_conduction_band_eV": 0.16}], "formation_energy_with_fermi_level_at_valence_band_top_eV": {"+1": 3.63, "0": 3.61, "-1": 3.71}, "formation_energy_with_fermi_level_in_mid_gap_eV": 3.58, "growth_for_these_energies": {"favours_the_defect": "most", "chemical_potentials_from_elements_at_0_K_eV": {"Bi": -1.05}, "in_equilibrium_with": ["solid ScBi from our own calculations", "solid ScNi₂ from the Materials Project"]}, "opposite_growth": {"chemical_potentials_from_elements_at_0_K_eV": {"Bi": 0.0}, "in_equilibrium_with": ["elemental Bi"], "adds_to_formation_energy_eV": 1.05}, "unpaired_electrons": {"0": 1, "-1": null}}, "ground_state": {"method": "r²SCAN", "program": "our DFT code", "energy_above_hull_meV_per_atom": 0, "magnetic_order": "none"}, "notes_on_the_results": {"notes": ["Aligned by the mean electrostatic potential, HSE06's valence-band top lies 0.02 eV below r²SCAN's, and its conduction-band bottom 0.01 eV below r²SCAN's, whose gap is 0.25 eV with the supercell's settings. These values leave out spin–orbit coupling, which narrows the ground state's gap by 0.05 eV. Unless it is said below, a deep level stays put while those edges move, so its depth changes by that edge's shift.", "No positive state was found to be stable in the gap (though the crossing (+1/0) lies only 0.02 eV inside the valence band).", "At a charge of 0, with one unpaired electron and 49% of the atoms' spin on three Sc, its 4 nearest Ni (at first 2.69 Å away) move about 0.1 Å outwards, and its 6 nearest Sc (at first 3.10 Å away) move about 0.05 Å inwards. At a charge of −1, with two unpaired electrons and 66% of the atoms' spin on five Sc, its 4 nearest Ni (at first 2.69 Å away) move about 0.1 Å outwards, and its 6 nearest Sc (at first 3.10 Å away) move about 0.1 Å inwards.", "The spin isn't settled, since with no unpaired electrons the charge of −1 lies only about 0.12 eV higher than with two."]}, "run_times": {"this_property": ["Our DFT code, r²SCAN single point (3 atoms, 6×6×6 k-mesh): 5 s on 4 vCPUs (AMD EPYC).", "Our DFT code, HSE06 single point with band energies (3 atoms, 6×6×6 k-mesh, bands at 1 k-point): 13 s on 16 vCPUs (AMD EPYC).", "Our DFT code, r²SCAN single point with band energies (3 atoms, 7×7×7 k-mesh, bands at 4 k-points): 6 s on 4 vCPUs (AMD EPYC).", "Our DFT code, r²SCAN DFPT Γ-point phonons, permittivity and Born charges with their ground state (3 atoms, 7×7×7 k-mesh, further k-points of its own for the field's response): 20 s on 4 vCPUs (AMD EPYC).", "pydefect, finite-size charge corrections, 12 runs: 2 to 3 s each on 4 vCPUs, summing to 26 s.", "Its runs, timed or not, include those on the perfect crystal, and any on an element, but not those behind its hull of competing phases."]}}